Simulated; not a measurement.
{"formula": "Na2PtC2", "space_group": "P-3m1", "property": "electric field gradients and quadrupole couplings", "method": {"name": "r²SCAN", "program": "dft", "known_error": "In our tests on 74 crystals, 83 quadrupole couplings of various elements lay typically 10% from the measured ones, and within 25% four times in five, though small ones can be far off."}, "notes": ["The gradients are for atoms at rest. Vzz is the tensor's principal value of largest size. A coupling is the size of eQVzz/h, for the isotope's tabulated quadrupole moment Q (Stone, IAEA, INDC(NDS)-0833, 2021).", "Spin–orbit coupling is left out, which can move the gradients at and beside Pt. In our tests it moved some heavy elements' by next to nothing, and Bi's in Bi₂Se₃ by over half.", "The remaining notes are on the crystal's structure and ground state.", "The ground state's two gaps alone don't show whether spin–orbit coupling has inverted the bands.", "In an intermetallic compound, boride, carbide or silicide of a transition metal, the gap in r²SCAN can be too wide as well as too narrow.", "With spin–orbit coupling a gap in r²SCAN is usually too narrow, unless the bands are inverted, so it needn't be nearer the real one than the gap without."], "structure": {"cell": {"a": 4.484, "c": 5.189}, "sites": [["Na", "2d", "1/3", "2/3", 0.272], ["Pt", "1a", 0, 0, 0], ["C", "2c", 0, 0, 0.3781]], "relaxed_in": "r²SCAN", "starting_structure": "a calculated one from the Materials Project"}, "values": {"sites": {"Na": {"Vzz_1e21_V_per_m2": 1.07, "asymmetry": 0.0, "Vzz_axis": "along c", "isotope": "23Na", "quadrupole_coupling_size_MHz": 2.68, "highest_NQR_line_MHz": 1.34}, "Pt": {"Vzz_1e21_V_per_m2": null}, "C": {"Vzz_1e21_V_per_m2": -4.63, "asymmetry": 0.0}}}, "ground_state": {"method": "r²SCAN", "program": "dft", "energy_above_hull_meV_per_atom": 0, "magnetic_order": "none"}, "notes_on_the_results": {"notes": ["In 10²¹ V/m², Vzz comes out as −87.5 (asymmetry 0.00) at Pt. That isn't given as a value, since it's what is left of large parts that cancel, on which our codes have disagreed."]}, "run_times": {"this_property": ["r²SCAN single point with electric field gradients (5 atoms, 525 k-points): 5 s on 4 vCPUs (AMD EPYC)."]}}